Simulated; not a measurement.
{"fragment": "CH2C(CH)CH2", "formula": "C4H5", "face": "tetragonal MoSi₂(112)", "about": "Part of a network of reactions for the thermal atomic layer deposition of MoSi2 on itself. The slab was cut from the crystal at rev-vdW-DF2's lattice (a = 3.215, c = 7.867 Å), and is 8.3 Å thick, with its lowest 57% of atoms held and Si outermost. In rev-vdW-DF2 it had the lowest surface energy of 19 endings of 9 low-index faces that aren't polar, each in its smallest cell, at chemical potentials midway between those of the film's equilibria with its two neighbouring solids. In rev-vdW-DF2's tests of this slab with Cl, CO and an adatom, a finer k-mesh than the energies' moved an energy of adsorption by up to 0.02 eV (1.8%), a wider cell (where the site was the same) by 0.03 eV (2.3%), and more held layers by 0.09 eV (7.4%), where the percentages are of those energies' mean size. Its outer atoms shift off their symmetric places, in patterns that lie within 0.02 eV a cell of one another. The film is taken to be this form of the crystal, though it may grow in another, or be amorphous.", "method": "Plane-wave PAW DFT. rev-vdW-DF2 made the structures and vibrations, from starts that learned potentials proposed, and r²SCAN+rVV10, optB88-vdW and RPBE are single points on those structures. optB88-vdW is close kin to rev-vdW-DF2, so their agreement shows little, and RPBE has no dispersion, so it binds large fragments too weakly. A star marks what is adsorbed. Each fragment is alone in its cell on a clean face, where a film that grows is crowded and rough. Energies are electronic, with no zero-point energy unless they say so. The slab is Mo24Si60, with its lowest 48 atoms held, in a cell of 1.24 nm² by 25 Å, with a dipole correction. Its k-mesh is 2×2 shifted for structures and 3×3 for energies, which are extrapolated from a Gaussian smearing of 0.2 eV. Each energy had a search for lower electronic states. rev-vdW-DF2's also tested for a magnet, and the other methods have spin only where it found one. Free molecules and solids were relaxed in rev-vdW-DF2 too, in cells and meshes of their own, and each method has one cutoff for them and the slab. Atoms count as bonded within 1.22 times the sum of their covalent radii plus 0.1 Å, and hollows of different stacking aren't told apart. Wavenumbers are with the slab held still, so by the reduced mass the stretch of a bond to one of its atoms is too low, by up to about half where that atom is much the lighter.", "search": "The learned potential PET-MAD relaxed 112 starts, which were made by docking it at random sites. It then tried 64 changes to the lowest. Another learned potential relaxed 144 more starts. DFT relaxed 5 of the proposed structures.", "known_errors": ["Against 9 binding energies of H, O and small molecules on Ru, Rh and Ir, derived from measurements, the mean absolute error was 0.33 eV (29% of the mean size) in rev-vdW-DF2, 0.49 (43%) in r²SCAN+rVV10, 0.33 (29%) in optB88-vdW and 0.29 (25%) in RPBE. In rev-vdW-DF2, all of them were too strong. RPBE's error is mostly that of NH₃ and two alkanes, which it binds too weakly or not at all. In rev-vdW-DF2, 7 differences between them of over 0.2 eV (0.61 on average) were 25% off, and 100% had the right sign. So rev-vdW-DF2 missed our pass mark (0.2 eV and 25%, with differences under 50% off and 85% right in sign). Trends between faces are barely tested. No measured case had a halogen, a precursor or a large ligand, or was on Mo or a compound.", "A random 75 early fragments were searched again, about three times as hard and from another seed. In rev-vdW-DF2 that found a state over 0.1 eV lower (3% of a mean formation energy) in 6 of them, by at most 0.8 eV. The larger ones among them had had about 50 to 65 starts on PET-MAD, where later ones have 112."], "first_starts_that_became_something_else_on_PET-MAD": {"cyclo[C(CH2)CH2CH]*": 12, "cyclo[C(CH)CH2CH2]*": 2}, "formation_energy_eV": {"reaction": "4 CH4(g) → CH2C(CH)CH2* + 5.5 H2(g)", "rev-vdW-DF2": 3.36, "r²SCAN+rVV10": 3.74, "optB88-vdW": 3.35, "RPBE": 4.72, "range": "1.37 eV, 36% of their mean size (0.39 eV without RPBE)", "signs": "agree"}, "in_rev-vdW-DF2": {"bonded": "C to 1 Mo and 1 Si; C to 1 Si (×2)", "bonds_to_the_slab_Å": {"C1–Si(s)": [1.85], "C1–Mo(s)": [2.48], "C4–Si(s)": [2.01], "C7–Si(s)": [2.01]}, "own_bonds_Å": {"C1–H2": 1.1, "C1–C3": 1.42, "C3–C4": 1.46, "C4–H5": 1.09, "C4–H6": 1.1, "C3–C7": 1.48, "C7–H8": 1.1, "C7–H9": 1.1}, "bader_charge_e": -1.79, "bader_charges_e": {"C1": -0.9, "H2": 0.04, "C3": -0.01, "C4": -0.5, "H5": 0.03, "H6": 0.02, "C7": -0.52, "H8": 0.03, "H9": 0.03}, "work_function_eV": {"clean": 4.58, "with_it": 4.29}, "d_band_centre_of_the_bonded_atoms_when_clean_eV": -0.28, "largest_move_of_a_slab_atom_Å": 0.28, "poses_and_their_eV_above_it_on_the_structures_mesh": [["C to 1 Mo and 1 Si; C to 1 Si (×2)", 0.0], ["C to 2 Si; C to 1 Si (×2)", 0.13], ["C to 2 Si; C to 1 Si", 0.15], ["C to 1 Mo and 1 Si; C to 1 Mo; C to 1 Si (×2)", 0.36], ["C to 1 Si (×3)", 0.68]], "structure_Å": "C1 0.00 0.00 1.16; H2 -0.74 0.75 1.45; C3 1.31 0.19 1.67; C4 2.34 -0.84 1.63; H5 1.98 -1.87 1.63; H6 3.16 -0.69 2.34; C7 1.83 1.55 1.99; H8 2.64 1.55 2.74; H9 1.06 2.29 2.23; Mo(s) 0.66 0.57 -1.16; Si(s) -0.62 -1.35 0.05; Si(s) 3.03 -0.41 -0.21; Si(s) 2.53 1.98 0.15"}, "run_times": ["a search for a fragment's poses with the learned potential PET-MAD (93 atoms): 529 s on 16 vCPUs (AMD EPYC).", "relaxations with a learned potential, and not DFT (93 atoms): 25 s on one shared H100.", "rev-vdW-DF2 relaxation of a slab, 6 runs (84 to 93 atoms): 23 to 470 s each on 16 vCPUs (AMD EPYC, Intel Xeon).", "rev-vdW-DF2 single point on a slab, with a search for lower electronic states, 3 runs (84 to 93 atoms): 16 to 394 s each on 16 vCPUs (AMD EPYC).", "r²SCAN+rVV10 single point on a slab, with a search for lower electronic states, 2 runs (84 to 93 atoms): 92 to 469 s each on 16 vCPUs (AMD EPYC, Intel Xeon).", "optB88-vdW single point on a slab, with a search for lower electronic states, 2 runs (84 to 93 atoms): 29 to 48 s each on 16 vCPUs (AMD EPYC).", "RPBE single point on a slab, with a search for lower electronic states, 2 runs (84 to 93 atoms): 41 to 63 s each on 16 vCPUs (AMD EPYC, Intel Xeon).", "rev-vdW-DF2 force constants of an adsorbate by finite differences in the DFT code, 2 runs (93 atoms): 259 to 328 s each on 16 vCPUs (AMD EPYC)."]}